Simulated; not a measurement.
{"formula": "CsHI6", "space_group": "P-1", "property": "electric field gradients and quadrupole couplings", "method": {"name": "r²SCAN+rVV10", "program": "dft", "known_error": "In our tests on 74 crystals, 83 quadrupole couplings of various elements lay typically 10% from the measured ones, and within 25% four times in five, though small ones can be far off."}, "notes": ["The gradients are for atoms at rest. Vzz is the tensor's principal value of largest size. A coupling is the size of eQVzz/h, for the isotope's tabulated quadrupole moment Q (Stone, IAEA, INDC(NDS)-0833, 2021). A site's number counts its element's sites in the structure's order.", "Spin–orbit coupling is left out, which can move the gradients at and beside I. In our tests it moved some heavy elements' by next to nothing, and Bi's in Bi₂Se₃ by over half.", "Our tests had no ²H.", "The remaining notes are on the crystal's structure and ground state.", "The gap of a halide in r²SCAN+rVV10 is typically 25 to 35% too narrow, by our tests.", "With spin–orbit coupling a gap in r²SCAN+rVV10 is usually too narrow, so it needn't be nearer the real one than the gap without."], "structure": {"cell": {"a": 6.01, "b": 7.529, "c": 9.252, "alpha": 80.89, "beta": 71.71, "gamma": 66.39}, "sites": [["Cs", "1a", 0, 0, 0], ["H", "1b", 0, 0, 0.5], ["I", "2i", 0.0813, 0.1876, 0.5671], ["I", "2i", 0.2511, 0.2641, 0.2249], ["I", "2i", 0.3816, 0.3351, 0.905]], "relaxed_in": "r²SCAN+rVV10", "starting_structure": "a calculated one from the Alexandria database"}, "values": {"sites": {"Cs": {"Vzz_1e21_V_per_m2": 3.34, "asymmetry": 0.78, "isotope": "133Cs", "quadrupole_coupling_size_MHz": 0.277, "highest_NQR_line_MHz": 0.055}, "H": {"Vzz_1e21_V_per_m2": 0.46, "asymmetry": 0.18, "isotope": "2H", "quadrupole_coupling_size_MHz": 0.032, "highest_NQR_line_MHz": 0.025}, "I1": {"Vzz_1e21_V_per_m2": -51.2, "asymmetry": 0.15, "Vzz_axis": "at 90° to the line to its nearest atom, an H", "isotope": "127I", "quadrupole_coupling_size_MHz": 851, "highest_NQR_line_MHz": 254}, "I2": {"Vzz_1e21_V_per_m2": 144, "asymmetry": 0.05, "Vzz_axis": "towards a neighbouring I", "isotope": "127I", "quadrupole_coupling_size_MHz": 2400, "highest_NQR_line_MHz": 720}, "I3": {"Vzz_1e21_V_per_m2": 92.7, "asymmetry": 0.01, "Vzz_axis": "towards a neighbouring I", "isotope": "127I", "quadrupole_coupling_size_MHz": 1542, "highest_NQR_line_MHz": 463}}}, "ground_state": {"method": "r²SCAN+rVV10", "program": "dft", "energy_above_hull_meV_per_atom": 59, "magnetic_order": "none"}, "notes_on_the_results": {"notes": ["By Löwdin's projections, I1's p orbital along the axis of Vzz holds 1.97 electrons, and the two across it 1.58 each on average; I2's p orbital along the axis of Vzz holds 1.06 electrons, and the two across it 1.94 each on average; I3's p orbital along the axis of Vzz holds 1.32 electrons, and the two across it 1.91 each on average. These counts move charge from anions to cations, so they compare only between sites with like neighbours, and to about 0.03 electron. In our tests such counts followed large changes of a gradient, but not always those of about 10%."]}, "run_times": {"this_property": ["r²SCAN+rVV10 single point with electric field gradients (8 atoms, 120 k-points): 13 s on 16 vCPUs (Intel Xeon).", "r²SCAN+rVV10 single point (8 atoms, 120 k-points): 24 s on 16 vCPUs (Intel Xeon).", "Together these used 9.9 vCPU-minutes."]}}